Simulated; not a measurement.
{"formula": "Fe6BC", "space_group": "Pmc2_1", "property": "magnetocrystalline anisotropy and orbital moments", "method": {"name": "r²SCAN with spin–orbit coupling, in the projected form, by second variation, summed by tetrahedra, without the spins' canting", "program": "dft", "known_error": "On 20 ferromagnetic metals in our tests, given their measured structures and orders, it had the measured easy direction for 16 and the anisotropy constant within a factor of two for 10, but another order can reverse its sign. r²SCAN has no unique form for spins that can tilt. On 60 random magnets with small cells, in the DFT code but with smearing, older PAW data and coarser k-meshes, the spin–orbit part in its multicollinear form, which we trust less, differed from the projected form's by a median of 21%, and had the other sign for 6."}, "notes": ["The anisotropy field is 2K/M, the magnetic hardness is √(K/μ₀M²), and the bound on the energy product is for a coercivity as large as that field.", "The anisotropy is for 0 K, and includes the dipolar energy. We haven't tested the orbital moments against measurements.", "An element's sites are numbered as they come in the structure.", "The remaining notes are on the crystal's structure and ground state.", "r²SCAN puts the magnetic metals Cr, Fe and Co too low in energy beside many of their compounds, so one that has been made can seem unstable, most of all where that element is among its competing phases.", "r²SCAN can give a metal moments that are too large, or that the real one lacks, and can choose the wrong order."], "values": {"anisotropy_constant_MJ_per_m3": 0.36, "anisotropy_energy_meV_per_magnetic_atom": 0.029, "easy_axis": "c", "hard_axis": "a", "direction_is_clear_of_the_k_point_error": true, "anisotropy_field_T": 0.43, "magnetic_hardness_parameter": 0.32, "bound_on_the_energy_product_kJ_per_m3": 578, "spin_magnetisation_T": 2.12, "orbital_moments_μB": {"spins along c": {"Fe1": 0.06, "Fe2": 0.063, "Fe3": 0.053, "Fe4": 0.059, "C": -0.002}, "spins along b": {"Fe1": 0.062, "Fe2": 0.058, "Fe3": 0.049, "Fe4": 0.05, "C": -0.003}}}, "structure": {"cell": {"a": 6.602, "b": 4.418, "c": 5.339}, "sites": [["Fe", "2a", 0, 0.137, 0], ["Fe", "2b", 0.5, 0.4005, 0.0521], ["Fe", "4c", 0.1974, 0.401, 0.3423], ["Fe", "4c", 0.3124, 0.0916, 0.6908], ["B", "2a", 0, 0.3231, 0.6333], ["C", "2b", 0.5, 0.1839, 0.395]], "relaxed_in": "r²SCAN", "starting_structure": "a calculated one from the Materials Project"}, "ground_state": {"method": "r²SCAN", "program": "dft", "energy_above_hull_meV_per_atom": 97, "magnetic_order": "ferromagnetic"}, "notes_on_the_results": {"notes": ["Spin–orbit coupling is added to the collinear state by second variation. In r²SCAN the spin moments within atomic spheres are Fe1 2.65, Fe2 2.54, Fe3 2.35, Fe4 2.33, B −0.20, C −0.17 μB.", "The easiest direction is c. Spins along b cost 0.0294 meV per magnetic atom more, and along a, the hardest, 0.0946. The barrier between the first two is K = 0.362 MJ/m³, to within about 0.050 from the k-points and how they are summed.", "In meV per magnetic atom, the energy along b less that along c is made of +0.042 from spin–orbit coupling in second variation with smearing, −0.008 from removing the smearing and −0.005 from the dipolar fields between the atoms (without a sample's shape). Half the change in each element's spin–orbit energy is Fe +0.041, B +0.000, C +0.000. That splits what two elements cause together equally between them, and would add up to the first part if second order were exact.", "Orbital moments are means over a site's atoms, projected on orthogonalised (Löwdin) atomic orbitals, in second variation, and positive where parallel to the atom's spin.", "The dipolar part is summed over the spin density of the run without spin–orbit coupling. It leaves out each atom's field on itself, taking an atom to be all the points that lie nearest to it. With touching spheres as the atoms, it would be −0.0051 meV per magnetic atom, in place of −0.0045.", "In its projected form, r²SCAN sees the spin density only along the direction that is being tested, so a tilt of the spins away from that direction has no exchange field. Symmetry lets the spins cant when they lie along some of these directions. The projected form leaves out the energy of that canting, which can exceed the whole anisotropy, and reverse its sign.", "The finest k-mesh has 2,592 points. The directions' energies are summed on it by tetrahedra, which have no smearing but converge more slowly with the k-mesh. The density, the spin and orbital moments and the elements' shares have a Gaussian smearing of 0.1 eV. The PAW data and the cutoff, of 561 eV, are the defaults of the DFT code."]}, "run_times": {"this_property": ["r²SCAN single point (16 atoms, 324 k-points, spin-polarised): 1.8 min on 8 vCPUs (Intel Xeon).", "NumPy and SciPy, dipolar sum over the spin density: 13 s on 8 vCPUs (Intel Xeon).", "r²SCAN single point with force-theorem magnetic anisotropy, continued from the converged state (16 atoms, 324 k-points, 2,592-point k-mesh for the non-self-consistent bands, spin-polarised): 25 min on 8 vCPUs (Intel Xeon).", "Together these used 3.6 vCPU-hours."]}}